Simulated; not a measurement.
{"formula": "Sr5Pt19", "space_group": "R-3m", "property": "relaxed structure and formation energy", "method": {"name": "r²SCAN", "program": "our DFT code", "known_error": "On alloys and other crystals with few anions or none in our tests, it missed measured formation enthalpies by 0.05 eV per atom and volumes by 1.5% on average. Its competing phases and elements may have used any of our builds. Put on one zero, their energies agreed within 0.13 meV per atom in nine of ten, but about one magnetic run in fifty ended in another state."}, "notes": ["A learned potential took the relaxation's first steps, and DFT finished it. No distortion of lower symmetry was looked for, except any that an order of spins or orbitals brings, so the crystal may be unstable against one.", "The values with spin–orbit coupling rest on a further run, with no atom moved. All the others leave it out. In our tests on six compounds, our DFT code and VASP differed by 0.01 eV per atom on average in the coupling's effect on the formation energy.", "The hull is built from a list of measured and predicted phases of these elements, in the same method. Most of those were relaxed by a learned potential and then loosely by DFT, which in a few left the potential's cell as it was.", "In our tests the cohesive energies of 22 transition metals missed by 0.4 eV per atom on average, and a compound carries its elements' errors in proportion.", "The states at the Fermi level are averaged over about 0.1 eV.", "A label such as Sr1 counts that element's sites, in the structure's order.", "The formation energy is relative to fcc Sr (ferromagnetic in r²SCAN, unlike the real metal; the moments lower that metal by about 8 meV per Sr atom) and fcc Pt.", "Our list of phases has no other structure of this formula, so none was compared."], "values": {"formation_energy_eV_per_atom": -0.693, "energy_above_hull_meV_per_atom": 2, "cohesive_energy_eV_per_atom": 5.56, "band_gap_eV": 0.0, "states_at_fermi_level_per_eV_per_atom": 0.56, "unenhanced_sommerfeld_coefficient_mJ_per_K2_per_mol_of_atoms": 1.33, "density_g_per_cm3": 15.1, "volume_Å3_per_atom": 18.99, "magnetic_order": "none", "formation_energy_with_spin_orbit_eV_per_atom": -0.662, "band_gap_with_spin_orbit_eV": 0.0, "states_at_fermi_level_with_spin_orbit_per_eV_per_atom": 0.57, "dimensions_of_bonding": 3, "is_polar": false, "nearest_neighbours_Å": {"Pt–Pt": 2.68, "Sr–Pt": 3.13}, "neighbours": {"Sr1": "18 Pt (6 at 3.16 and 12 at 3.49 Å)", "Sr2": "18 Pt at 3.16 to 3.63 Å and 1 Sr at 3.91 Å", "Sr3": "12 Pt (6 at 3.13, 3 at 3.24 and 3 at 3.35 Å) and 4 Sr (3 at 3.47 and 1 at 3.91 Å)", "Pt1": "6 Pt at 2.74 Å and 6 Sr at 3.24 Å [icosahedron]", "Pt2, Pt3 and Pt4": "9 Pt (6 at 2.68 to 2.72 and 3 at 3.16 Å) and 3 Sr at 3.16 to 3.17 Å", "Pt5": "7 Pt at 2.68 to 2.75 Å and 5 Sr (2 at 3.13, 1 at 3.35 and 2 at 3.63 Å) [icosahedron]", "Pt6": "8 Pt at 2.68 to 2.74 Å and 4 Sr (2 at 3.39 and 2 at 3.49 Å) [icosahedron]"}, "lowest_mixture_of_other_formulas": [{"formula": "Sr2Pt7", "space_group": "R-3m", "share_of_atoms": 0.75, "formation_energy_eV_per_atom": -0.725, "structure_is_from": "Alexandria"}, {"formula": "SrPt5", "space_group": "P6/mmm", "share_of_atoms": 0.25, "formation_energy_eV_per_atom": -0.601, "structure_is_from": "the Materials Project"}], "energy_above_that_mixture_meV_per_atom": 2}, "structure": {"cell": {"a": 5.47, "c": 52.758}, "sites": [["Sr", "3a", 0, 0, 0], ["Sr", "6c", 0, 0, 0.079], ["Sr", "6c", 0, 0, 0.1531], ["Pt", "3b", 0, 0, 0.5], ["Pt", "6c", 0, 0, 0.2502], ["Pt", "6c", 0, 0, 0.3331], ["Pt", "6c", 0, 0, 0.4156], ["Pt", "18h", 0.1657, 0.8343, 0.2091], ["Pt", "18h", 0.1665, 0.8335, 0.2921]], "relaxed_in": "r²SCAN", "before_relaxation": {"source": "a guess, made by putting other elements into another crystal's structure, and relaxing or resizing it with learned potentials", "space_group": "R-3m", "cell": {"a": 5.475, "c": 52.665}, "sites": [["Sr", "3a", 0, 0, 0], ["Sr", "6c", 0, 0, 0.0793], ["Sr", "6c", 0, 0, 0.1534], ["Pt", "3b", 0, 0, 0.5], ["Pt", "6c", 0, 0, 0.2506], ["Pt", "6c", 0, 0, 0.3332], ["Pt", "6c", 0, 0, 0.4155], ["Pt", "18h", 0.1656, 0.8344, 0.2092], ["Pt", "18h", 0.1667, 0.8333, 0.2922]]}}, "notes_on_the_results": {"notes": ["The relaxed crystal is itself among the listed phases, one built by analogy with a form of Pr₅Ni₁₉.", "No lower state came from starting with parallel spins."]}, "run_times": {"relaxation_and_ground_state": ["The learned potential PET-MAD, first guess at the structure, which DFT may not use (24 atoms): 10 s on 4 vCPUs (Intel Xeon).", "Our DFT code, r²SCAN single point, 2 runs (24 atoms): 33 s (100 k-points, light settings) and 45 s (25 k-points, spin-polarised) on 4 vCPUs (Intel Xeon).", "Our DFT code, r²SCAN single point, 3 runs (24 atoms): from 15 s to 18 s (both of those: 100 k-points, spin-polarised, light settings) on 16 vCPUs (Intel Xeon), summing to 50 s.", "Our DFT code, r²SCAN relaxation (24 atoms, 100 k-points, 4 steps): 23 s on 16 vCPUs (Intel Xeon).", "Our DFT code, r²SCAN single point with band energies (24 atoms, 98 k-points, bands at 59 k-points): 23 s on 16 vCPUs (Intel Xeon).", "Our DFT code, r²SCAN single point with density of states (24 atoms, 49 k-points, 392-point k-mesh for the density of states): 24 s on 16 vCPUs (Intel Xeon).", "Our DFT code, r²SCAN+SOC single point with density of states (24 atoms, 49 k-points, 392-point k-mesh for the density of states): 45 s on 16 vCPUs (Intel Xeon).", "Together these used 50 vCPU-minutes."]}}